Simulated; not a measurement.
{"formula": "Sr6Ca12Mg", "space_group": "R-3", "property": "electric field gradients and quadrupole couplings", "method": {"name": "r²SCAN", "program": "dft", "known_error": "In our tests on 74 crystals, 83 quadrupole couplings of various elements lay typically 10% from the measured ones, and within 25% four times in five, though small ones can be far off."}, "notes": ["The gradients are for atoms at rest. Vzz is the tensor's principal value of largest size. A coupling is the size of eQVzz/h, for the isotope's tabulated quadrupole moment Q (Stone, IAEA, INDC(NDS)-0833, 2021). A site's number counts its element's sites in the structure's order."], "caution": "Some of these results are doubtful; see the notes after them.", "structure": {"cell": {"a": 13.771, "c": 16.33}, "sites": [["Sr", "18f", 0.0338, 0.4382, 0.709], ["Ca", "18f", 0.0401, 0.1788, 0.812], ["Ca", "18f", 0.0635, 0.8607, 0.4083], ["Mg", "3a", 0, 0, 0]], "relaxed_in": "r²SCAN", "starting_structure": "a calculated one from the Alexandria database"}, "values": {"sites": {"Sr": {"Vzz_1e21_V_per_m2": 0.87, "asymmetry": 0.6, "isotope": "87Sr", "quadrupole_coupling_size_MHz": 6.43, "highest_NQR_line_MHz": 1.04}, "Ca1": {"Vzz_1e21_V_per_m2": -0.98, "asymmetry": 0.05, "isotope": "43Ca", "quadrupole_coupling_size_MHz": 0.963, "highest_NQR_line_MHz": 0.206}, "Ca2": {"Vzz_1e21_V_per_m2": 0.39, "asymmetry": 0.43, "isotope": "43Ca", "quadrupole_coupling_size_MHz": 0.388, "highest_NQR_line_MHz": 0.082}, "Mg": {"Vzz_1e21_V_per_m2": -0.32, "asymmetry": 0.0, "Vzz_axis": "along c", "isotope": "25Mg", "quadrupole_coupling_size_MHz": 1.55, "highest_NQR_line_MHz": 0.465}}}, "ground_state": {"method": "r²SCAN", "program": "dft", "energy_above_hull_meV_per_atom": 96, "magnetic_order": "none"}, "notes_on_the_results": {"notes": ["At Sr, Ca1 and Ca2, a coarser mesh of k-points may change the gradient by up to a quarter, or by 0.04 × 10²¹ V/m² where it is small."]}, "run_times": {"this_property": ["r²SCAN single point with electric field gradients, 2 runs (19 atoms): 13 s (256 k-points) and 19 s (108 k-points) on 16 vCPUs."]}}